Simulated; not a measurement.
{"formula": "CeHo2TmN4", "space_group": "P2/m", "property": "magnetic ground state among collinear orders", "method": {"name": "r²SCAN", "program": "our DFT code", "known_error": "On compounds of Ce, Yb and the actinides in our tests, it told rightly whether a magnet has a net moment or is an antiferromagnet in 29 of 41, and gave moments to 30 of 43 that have no magnetic order. Its competing phases and elements may have used any of our builds. Put on one zero, their energies agreed within 0.13 meV per atom in nine of ten, but about one magnetic run in fifty ended in another state."}, "notes": ["The moments are spins alone, and a site's is that within a sphere whose radius is about 0.4 of its atom's shortest bond.", "The polarisation is averaged over about 0.1 eV.", "Ho and Tm are calculated as trivalent, with their 4f electrons held in the core, so those moments and levels are left out. Their PAW files are pslibrary's, regenerated with an added f projector that was set by agreement with VASP.", "r²SCAN leaves the 4f electron of trivalent Ce at the Fermi level, which can make an insulator a metal. A partly filled 4f shell has several states in r²SCAN, and a calculation can end in one that is up to 0.1 eV per atom above the lowest.", "r²SCAN can give a metal moments that are too large, or that the real one lacks, and can choose the wrong order.", "The moment on Ce is the spin alone, without the orbital moment, which opposes the spin and is usually larger."], "caution": "Some of these results are doubtful; see the notes after them.", "structure": {"cell": {"a": 5.985, "b": 3.457, "c": 5.983, "beta": 109.32}, "sites": [["Ce", "1a", 0, 0, 0], ["Ho", "1f", 0, 0.5, 0.5], ["Ho", "1g", 0.5, 0, 0.5], ["Tm", "1e", 0.5, 0.5, 0], ["N", "2m", 0.253, 0, 0.7514], ["N", "2n", 0.2554, 0.5, 0.2529]], "relaxed_in": "r²SCAN", "starting_structure": "a calculated one from the Alexandria database"}, "values": {"magnetic_order_without_the_4f_moments_of_Ho_and_Tm": "ferromagnetic", "kind_of_order_is_decided_in_this_method": false, "net_moment_without_the_4f_moments_of_Ho_and_Tm_μB_per_formula_unit": 0.53, "magnetisation_without_the_4f_moments_of_Ho_and_Tm_T": 0.053, "site_moments_without_the_4f_moments_of_Ho_and_Tm_μB": {"Ce": 0.43}, "spin_polarisation_at_fermi_level_percent_without_the_4f_moments_of_Ho_and_Tm": 69, "list_of_orders": [{"order": "spins opposed in none of the Ce–Ce pairs at 3.46 Å and all at 5.98 Å", "energy_meV_per_magnetic_atom": -2.4}, {"order": "parallel spins", "energy_meV_per_magnetic_atom": 0}, {"order": "spins opposed in none of the Ce–Ce pairs at 3.46 Å and half at 5.98 Å", "energy_meV_per_magnetic_atom": 1.2}, {"order": "spins opposed in half of the Ce–Ce pairs at 3.46 Å and half at 5.98 Å", "energy_meV_per_magnetic_atom": 5.8}, {"order": "spins opposed in all of the Ce–Ce pairs at 3.46 Å and all at 5.98 Å", "energy_meV_per_magnetic_atom": 13.9}]}, "ground_state": {"method": "r²SCAN", "program": "our DFT code", "energy_above_hull_meV_per_atom": 29}, "notes_on_the_results": {"notes": ["By their coarse meshes of k-points, the list's energies can be several meV off.", "The magnetic order is undecided, since the lowest states are too close to rank with confidence. One of them has opposed spins and no net moment, and the values are for another.", "This is the lowest state found from 11 collinear starts. The list's distances and energies, per Ce, are from rougher runs with fewer k-points, on the structure relaxed from parallel spins. With the full k-points, and relaxed only where that promised a gain, the best other state lies 0.9 meV per Ce higher. The list leaves out further states, from +7.2 up."]}}